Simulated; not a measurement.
{"material": "amorphous Si₇₆Y₁₇B₇ oxide", "family": "silicate glasses and oxynitrides", "design": {"base": "Si", "second": "Y", "second_percent": 17, "third": "B", "third_percent": 7, "fourth": null, "fourth_percent": 0, "nitrogen": 0}, "nominal_atomic_percent": {"B": 2.43, "O": 65.28, "Si": 26.39, "Y": 5.9}, "method": "One cell of this glass, which learned potentials quenched from the melt and DFT then relaxed. One cell's values scatter about the glass's. Springs kept the hot anions from pairing. So fast a quench leaves more disorder than a real glass has, and the composition may really crystallise or unmix. VASP then calculated the cells in r²SCAN+rVV10 at one k-point, without spin. A cell counts as relaxed if no force is over 0.15 eV/Å. A learned potential proposes how the ions follow a strain or a field, and directions in which it slides are pinned. That can leave one cell's modulus a fifth too high. The moduli are Voigt's averages, an upper bound. Neighbours are counted within 1.32 times the cation's usual distance to its three nearest anions, and their means are over the cations. The mean bond length averages each kind of bond's median. The formation energy is from the elements' crystals and molecules, whose runs had their own cutoff and k-meshes, with no correction. The electrons' responses are plain r²SCAN's. The spectrum is of independent electrons on a finer mesh, with the empty bands raised by HSE06's shift. Tauc's line is fitted where α is 30,000 to 200,000 per cm, and no gap is given where it ends well below the cells' lowest transitions. The index is at 633 nm, from ε∞ in a finite field, with that spectrum's dispersion.", "check_against_measurements": {"summary": "Against measurements on dense films and bulk glasses of oxides and oxynitrides, this method's mean error, and its root-mean-square error in a change, were: density 1% low and 5% (45 cases); Young's modulus 18% low and 21% (29 cases); index 1% high and 3% (34 cases); dielectric constant κ 3% low and 37% (76 cases); Tauc gap 13% low and 23% (31 cases, and 1 with no value). Over amorphous materials of all sorts, they were 1% high and 2% for 50 bond lengths, and 1% high and 13% for 53 coordination numbers. No formation energy or thermal conductivity was compared.", "properties": {"density": {"bar": "met", "least_change_taken_as_resolved": "12%"}, "Young's modulus": {"bar": "missed, with an error in a change of 21% (23% among films), against a bar of 11% and 64% for predicting no change", "least_change_taken_as_resolved": "26%"}, "refractive index": {"bar": "missed, with an error in a change of 4.1% among films, against a bar of 3.5% and 19% for predicting no change", "least_change_taken_as_resolved": "7%"}, "dielectric constant κ": {"bar": "missed, with an error in a change of 37% (45% among films), against a bar of 15% and 90% for predicting no change", "least_change_taken_as_resolved": "57%"}, "Tauc gap": {"bar": "missed, with an error in a change of 23%, against a bar of 9% and 39% for predicting no change", "least_change_taken_as_resolved": "26%"}, "mean bond length": {"bar": "missed, with an error in a change of 2.7% among films, against a bar of 2% and 22% for predicting no change", "least_change_taken_as_resolved": "4%"}, "mean coordination number": {"bar": "missed, with an error in a change of 13% (15% among films), against a bar of 10% and 69% for predicting no change", "least_change_taken_as_resolved": "17%"}}}, "caution": "Some of these results are doubtful; see the notes after them.", "atoms_in_the_cell": {"B": 3, "O": 64, "Si": 26, "Y": 5}, "density_g_per_cm3": 2.763, "youngs_modulus_gpa": 80.709, "mean_coordination": 4.235, "mean_bond_length_angstrom": 1.757, "formation_energy_ev_per_atom": -3.05, "bulk_modulus_gpa": 56.797, "shear_modulus_gpa": 31.947, "failures": [], "structure_from_the_learned_potential": {"cubic_cell_side_angstrom": 11.033, "positions_angstrom": {"B": [[6.971, 1.683, 9.737], [7.084, 6.297, 4.697], [2.469, 6.78, 2.4]], "O": [[9.831, 4.674, 6.226], [4.925, 10.278, 4.587], [6.156, 0.779, 10.409], [6.935, 10.564, 6.236], [3.187, 2.111, 7.204], [6.948, 3.678, 5.155], [8.955, 9.154, 5.7], [9.404, 0.432, 6.796], [8.821, 2.243, 2.553], [2.619, 1.616, 1.668], [0.203, 2.282, 3.662], [1.269, 7.083, 2.246], [6.819, 9.134, 10.547], [0.818, 4.707, 8.035], [0.194, 7.201, 4.999], [9.585, 8.562, 3.185], [1.556, 4.977, 10.69], [10.287, 5.65, 9.911], [10.298, 4.42, 2.416], [2.245, 1.275, 4.949], [6.249, 8.067, 8.199], [4.814, 5.997, 7.649], [10.299, 7.699, 7.847], [10.399, 2.613, 7.398], [0.269, 9.815, 4.821], [9.77, 9.929, 11.024], [7.39, 1.589, 8.475], [9.11, 10.944, 3.633], [8.009, 5.203, 0.129], [0.025, 2.228, 1.077], [5.365, 1.496, 6.058], [3.463, 4.31, 9.206], [1.218, 3.615, 5.632], [5.129, 3.765, 2.871], [4.388, 3.867, 5.424], [4.627, 8.18, 6.157], [1.456, 7.016, 9.085], [7.293, 0.191, 1.703], [8.328, 6.393, 4.249], [5.018, 10.08, 1.004], [8.311, 7.289, 9.627], [3.319, 10.515, 6.55], [2.614, 8.747, 4.629], [2.752, 3.289, 3.372], [6.536, 7.917, 1.742], [9.469, 7.136, 0.988], [1.515, 8.529, 6.889], [7.966, 4.536, 8.507], [10.433, 0.718, 9.26], [2.005, 2.426, 10.353], [8.286, 9.601, 8.307], [5.425, 3.471, 7.771], [1.034, 0.588, 7.206], [5.994, 5.779, 4.014], [5.825, 4.93, 9.97], [6.856, 1.07, 4.072], [6.877, 6.746, 6.049], [3.658, 6.433, 2.597], [3.699, 3.883, 0.836], [1.121, 0.062, 0.13], [5.035, 1.645, 1.728], [0.697, 9.498, 9.204], [4.693, 7.419, 0.091], [7.303, 2.8, 10.52]], "Si": [[7.427, 8.542, 9.174], [5.598, 7.242, 6.998], [5.987, 0.309, 5.192], [0.129, 3.957, 6.783], [0.712, 8.204, 8.264], [10.983, 10.519, 10.206], [9.092, 6.348, 10.694], [8.371, 10.217, 6.835], [5.79, 0.487, 0.932], [2.705, 3.86, 10.558], [5.632, 4.167, 4.376], [10.626, 1.038, 7.719], [4.885, 4.746, 8.654], [1.434, 1.563, 0.598], [7.369, 4.303, 9.967], [8.029, 0.934, 2.983], [0.778, 5.594, 9.409], [10.355, 2.845, 2.404], [9.78, 9.641, 4.328], [3.805, 2.755, 2.13], [3.841, 9.41, 5.469], [4.539, 2.756, 6.597], [1.623, 2.656, 4.339], [1.135, 8.495, 5.312], [5.607, 8.617, 0.576], [2.445, 0.838, 6.488]], "Y": [[8.493, 9.092, 1.38], [5.4, 5.861, 1.482], [9.324, 6.766, 6.303], [8.001, 3.069, 6.976], [10.307, 6.439, 2.952]]}}, "structure_relaxed_by_dft": {"cubic_cell_side_angstrom": 11.027, "positions_angstrom": {"B": [[6.971, 1.674, 9.722], [7.078, 6.298, 4.682], [2.474, 6.785, 2.408]], "O": [[9.828, 4.68, 6.223], [4.93, 10.259, 4.563], [6.142, 0.78, 10.397], [6.925, 10.57, 6.237], [3.183, 2.105, 7.207], [6.947, 3.688, 5.147], [8.948, 9.158, 5.7], [9.403, 0.437, 6.798], [8.815, 2.253, 2.547], [2.616, 1.614, 1.682], [0.194, 2.298, 3.664], [1.271, 7.091, 2.267], [6.805, 9.134, 10.541], [0.826, 4.71, 8.039], [0.184, 7.201, 5.008], [9.589, 8.57, 3.184], [1.555, 4.956, 10.692], [10.282, 5.646, 9.921], [10.293, 4.431, 2.397], [2.239, 1.278, 4.942], [6.252, 8.055, 8.196], [4.817, 5.988, 7.639], [10.304, 7.668, 7.846], [10.408, 2.618, 7.397], [0.274, 9.816, 4.835], [9.744, 9.926, 11.017], [7.396, 1.58, 8.457], [9.11, 10.957, 3.642], [7.997, 5.202, 0.136], [0.03, 2.225, 1.075], [5.341, 1.498, 6.025], [3.459, 4.304, 9.198], [1.226, 3.622, 5.633], [5.127, 3.758, 2.871], [4.381, 3.879, 5.427], [4.626, 8.174, 6.148], [1.465, 7.014, 9.104], [7.292, 0.19, 1.697], [8.325, 6.388, 4.236], [5.015, 10.07, 1.013], [8.309, 7.291, 9.639], [3.318, 10.504, 6.528], [2.611, 8.726, 4.617], [2.745, 3.303, 3.367], [6.533, 7.905, 1.737], [9.465, 7.135, 1.002], [1.522, 8.521, 6.893], [7.964, 4.535, 8.499], [10.434, 0.731, 9.266], [2.022, 2.403, 10.349], [8.286, 9.592, 8.303], [5.426, 3.46, 7.769], [1.033, 0.577, 7.201], [5.984, 5.781, 4.001], [5.823, 4.925, 9.963], [6.852, 1.072, 4.065], [6.869, 6.743, 6.039], [3.667, 6.434, 2.584], [3.709, 3.876, 0.831], [1.117, 0.049, 0.144], [5.034, 1.639, 1.733], [0.672, 9.493, 9.196], [4.69, 7.401, 0.084], [7.304, 2.792, 10.51]], "Si": [[7.424, 8.539, 9.175], [5.596, 7.238, 6.992], [5.98, 0.307, 5.18], [0.136, 3.966, 6.783], [0.718, 8.193, 8.269], [10.968, 10.513, 10.207], [9.086, 6.344, 10.703], [8.362, 10.222, 6.835], [5.785, 0.484, 0.928], [2.709, 3.845, 10.551], [5.623, 4.172, 4.374], [10.626, 1.042, 7.72], [4.883, 4.738, 8.647], [1.439, 1.55, 0.604], [7.366, 4.298, 9.961], [8.025, 0.941, 2.976], [0.78, 5.589, 9.417], [10.348, 2.854, 2.395], [9.78, 9.648, 4.331], [3.806, 2.756, 2.133], [3.841, 9.399, 5.449], [4.531, 2.756, 6.592], [1.621, 2.663, 4.337], [1.136, 8.489, 5.318], [5.595, 8.607, 0.574], [2.443, 0.834, 6.482]], "Y": [[8.479, 9.083, 1.391], [5.403, 5.845, 1.467], [9.303, 6.765, 6.303], [8.009, 3.07, 6.962], [10.304, 6.441, 2.964]]}}, "notes_on_the_results": {"known_limit": "Over the 6 cells of amorphous Si₇₆Y₁₇B₇ oxide, 2 of the 14 B atoms have only two neighbours. The learned potential's fast quench often leaves such atoms, so boron's coordination here, and the properties that depend on it, needn't be a real glass's."}, "run_times": ["melt and quench on the learned potential PET-MAD-S 1.6 (with VASP's single points, to correct its pressure), 6 runs (98 atoms): 6,956 to 8,759 s each on 4 vCPUs (AMD EPYC).", "r²SCAN+rVV10 relaxation in VASP, 6 runs (98 atoms): 244 to 967 s each on 16 vCPUs (AMD EPYC, Intel Xeon).", "r²SCAN response to a field in VASP, 4 runs (98 atoms): 1,229 to 2,014 s each on 16 vCPUs (AMD EPYC).", "r²SCAN+rVV10 force constants in VASP, 4 runs (98 atoms): 377 to 905 s each on 16 vCPUs (AMD EPYC, Intel Xeon).", "r²SCAN+rVV10 elastic constants in VASP, 6 runs (98 atoms): 681 to 2,600 s each on 16 vCPUs (AMD EPYC, Intel Xeon).", "HSE06 levels in VASP, 4 runs (98 atoms): 123 to 208 s each on 16 vCPUs (AMD EPYC, Intel Xeon).", "r²SCAN optical spectrum in VASP, 4 runs (98 atoms): 477 to 693 s each on 16 vCPUs (AMD EPYC, Intel Xeon).", "r²SCAN response to a field in VASP (again, by damped steps, as the Born charges had missed their sum rule) (98 atoms): 1,943 s on 16 vCPUs (AMD EPYC)."]}